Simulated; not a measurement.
{"step": "AlH2(acac)* → AlH2* + acac*", "abbreviations": {"acac": "acetylacetonate, C5H7O2"}, "face": "Cu(111)", "about": "Part of a network of reactions for the thermal atomic layer deposition of Cu on itself. The slab was cut from the crystal at rev-vdW-DF2's lattice (a = 3.608 Å), and is 6.2 Å thick, with its lowest 50% of atoms held. In rev-vdW-DF2's tests of this slab with Cl, CO and an adatom, a finer k-mesh than the energies' moved an energy of adsorption by up to 0.02 eV (1.4%), a wider cell (where the site was the same) by 0.03 eV (2.2%), and more held layers by 0.04 eV (3.0%), where the percentages are of those energies' mean size.", "method": "Plane-wave PAW DFT in our DFT code. rev-vdW-DF2 made the structures and vibrations, from starts that learned potentials proposed, and r²SCAN+rVV10, optB88-vdW and RPBE are single points on those structures. optB88-vdW is close kin to rev-vdW-DF2, so their agreement shows little, and RPBE has no dispersion, so it binds large fragments too weakly. A star marks what is adsorbed. Each fragment is alone in its cell on a clean face, where a film that grows is crowded and rough. Energies are electronic, with no zero-point energy unless they say so. The slab is Cu64, with its lowest 32 atoms held, in a cell of 0.90 nm² by 22.5 Å, with a dipole correction. Its k-mesh is 2×2 shifted for structures and 4×4 shifted for energies, which are extrapolated from a Gaussian smearing of 0.2 eV. Each energy had a search for lower electronic states. rev-vdW-DF2's also tested for a magnet, and the other methods have spin only where it found one. Wavenumbers are with the slab held still, so by the reduced mass the stretch of a bond to one of its atoms is too low, by up to about half where that atom is much the lighter. Reactants and products are each at their lowest found, and apart, from runs that aren't among those timed here. Free molecules and solids were relaxed in rev-vdW-DF2 too, in cells and meshes of their own, and each method has one cutoff for them and the slab. Atoms count as bonded within 1.22 times the sum of their covalent radii plus 0.1 Å, and hollows of different stacking aren't told apart.", "search": "The learned potential PET-MAD began 64 scans, and refined the lowest. Another learned potential climbed from 32 copies of the lowest tops. DFT tried 2 of the lowest paths, and a lower one may exist. Moves between sites and conformers are taken to be faster than the step. One calculator jumped between all these structures, which is the likely cause of any warning on its trajectory's energy.", "known_errors": ["Against 15 barriers of small molecules on Ru, Rh, Ir and NiAl, derived from measurements (three are those of functionals that match molecular beams, one of them RPBE), the mean absolute error was 0.41 eV (46% of the mean size) in rev-vdW-DF2, 0.50 (55%) in r²SCAN+rVV10, 0.35 (39%) in optB88-vdW and 0.16 (18%) in RPBE. On average rev-vdW-DF2 put the 7 from the gas 0.56 eV (77%) too low, the 5 splittings on the surface 0.29 eV (31%) too low and the 3 recombinations 0.28 eV (22%) too high. In rev-vdW-DF2, 29 differences between them of over 0.2 eV (0.87 on average) were 58% off, and 86% had the right sign. So rev-vdW-DF2 missed our pass mark (0.2 eV and 25%, with differences under 50% off and 85% right in sign). RPBE met it. Trends between faces are barely tested. No measured case had a halogen, a precursor or a large ligand, or was on Mo or a silicide.", "In all 26 whole reactions that were checked against tabulated enthalpies (of metal halides, carbonyls and RuO₄), all four methods put the way from the gaseous precursor to the film too far uphill, by a mean 1.6 to 1.9 eV a molecule (47% to 57% of the mean size). Their spread doesn't show this error, and how it's shared among the steps is unknown.", "A random 162 steps were searched again on PET-MAD alone, about three times as hard and from another seed. In rev-vdW-DF2 its top was over 0.1 eV lower (about 14% of a typical barrier) in 24, and that much higher in 11. Only 10 of the lower ones were converged saddles that lead to the products, and those were at most 0.5 eV lower.", "As a test of the program alone, VASP made r²SCAN+rVV10 single points on the same structures for 1099 steps of smaller fragments without spin. Its barriers differed from our DFT code's by a mean 0.004 eV (0.6% of their mean size), and by at most 0.03."], "outcome": "On the lowest proposed path DFT couldn't converge this step's saddle, so the barrier is only an estimate, which may be too high or too low. The top is no stationary point: DFT relaxed it with its reacting coordinates held where PET-MAD's path was highest, and with springs on any other bond within the adsorbate that was about to part. ", "reaction_energy_eV": {"rev-vdW-DF2": 1.94, "r²SCAN+rVV10": 1.85, "optB88-vdW": 1.9, "RPBE": 2.21, "range": "0.36 eV, 18% of their mean size (0.09 eV without RPBE)", "signs": "agree"}, "in_rev-vdW-DF2": {"apart": {"AlH2(acac)*": "Al to 3 Cu; H to 3 Cu; H to 1 Cu", "AlH2*": "Al to 3 Cu; H to 1 Cu", "acac*": "O to 2 Cu (×2)"}, "at_the_top": {"bonds_to_the_slab_Å": {"Al1–Cu(s)": [2.4, 2.41, 2.56], "O7–Cu(s)": [2.09], "C8–Cu(s)": [2.26], "O15–Cu(s)": [2.06], "H16–Cu(s)": [1.64]}, "own_bonds_Å": {"C2–C6": 1.51, "C6–O7": 1.27, "C6–C8": 1.44, "C8–C10": 1.44, "C10–C11": 1.51, "C10–O15": 1.27, "Al1–H16": 1.77, "Al1–H17": 1.59}, "bader_charge_e": -0.02, "bader_charges_e": {"Al1": 1.86, "C2": -0.01, "C6": 0.81, "O7": -1.17, "C8": -0.16, "C10": 0.82, "C11": -0.0, "O15": -1.13}, "work_function_eV": {"clean": 5.02, "with_it": 4.25}, "d_band_centre_of_the_bonded_atoms_when_clean_eV": -2.44, "largest_move_of_a_slab_atom_Å": 0.17, "wavenumbers_cm-1": "57i 47 56 72 95 111 121 128 151 174 181 204 211 280 367 380 385 417 447 490 514 578 625 853 891 897 965 982 994 995 1084 1170 1199 1326 1332 1338 1352 1399 1409 1419 1420 1456 1503 1864 2932 2934 2996 2998 3031 3033 3059"}}, "notes": ["No barrier was sought between the gas and its adsorbed state."], "run_times": ["a search for a fragment's poses with the learned potential PET-MAD (81 atoms): 1,017 s on 16 vCPUs (Intel Xeon).", "a search for a step's saddles with the learned potential PET-MAD (81 atoms): 4,401 s on 16 vCPUs (AMD EPYC).", "rev-vdW-DF2 search for a saddle and its ends in our DFT code, with the learned potential PET-MAD choosing the steps (81 atoms): 8,089 s on 16 vCPUs (Intel Xeon).", "rev-vdW-DF2 relaxation of a slab in our DFT code (64 atoms): 33 s on 16 vCPUs (AMD EPYC).", "rev-vdW-DF2 single point on a slab in our DFT code, with a search for lower electronic states, 3 runs (64 to 81 atoms): 61 to 583 s each on 16 vCPUs (AMD EPYC, Intel Xeon).", "r²SCAN+rVV10 single point on a slab in our DFT code, with a search for lower electronic states, 2 runs (64 to 81 atoms): 156 to 288 s each on 16 vCPUs (AMD EPYC).", "optB88-vdW single point on a slab in our DFT code, with a search for lower electronic states, 2 runs (64 to 81 atoms): 51 to 73 s each on 16 vCPUs (AMD EPYC).", "RPBE single point on a slab in our DFT code, with a search for lower electronic states, 2 runs (64 to 81 atoms): 42 to 93 s each on 16 vCPUs (AMD EPYC, Intel Xeon).", "searches for saddles and their ends with a learned potential, and not DFT (81 atoms): 44 s on one shared H100.", "rev-vdW-DF2 force constants of an adsorbate by finite differences in our DFT code, 3 runs (81 atoms): 709 to 1,647 s each on 16 vCPUs (Intel Xeon)."]}